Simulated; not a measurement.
{"formula": "BaTe", "space_group": "Fm-3m", "property": "lattice thermal conductivity", "of": {"temperature_K": 600}, "method": {"name": "the phonons' Boltzmann equation with three-phonon, four-phonon and isotope scattering, and wave-like tunnelling between branches, on forces from r²SCAN+rVV10", "program": "The DFT code, phono3py 4.13 and FourPhonon 1.3, with our own scripts for the force constants", "known_error": "In our test of r²SCAN near 300 K on 44 crystals that are bonded in three dimensions, it lay typically 13% above single crystals' measured values and 50% above polycrystals', and one in ten was off by a factor of 2."}, "notes": ["The conductivity is a mean over directions, for the perfect lattice as it is at 0 K, whether or not that survives to this temperature.", "The force constants were fitted to the forces in 72 randomly displaced supercells, with Born charges found by perturbation theory with r²SCAN.", "The strongest bonds set the cubic forces' share, which says little of a loosely held atom.", "The carriers' medians are weighted by the heat that each mode carries, and that of the free path needn't be the product of the other two. These medians follow whichever modes still carry the heat, so more scattering can raise them.", "Branches are counted from the lowest at each wavevector.", "The phonons' mesh has 9,261 wavevectors, and a listed mode's share of the heat is that of all its equivalent wavevectors together. The modes nearest Γ also stand for the longer waves that the mesh misses, so their shares, and those of the lowest frequencies, depend on the mesh. The four-phonon rates are sampled at random, so the lifetime and share of a mode that is scattered mostly that way can be far off.", "Tunnelling between branches is in the conductivity, and is left out of the shares of the heat and of the medians.", "The grains' walls are taken to scatter every phonon.", "Wavevectors q are in the reciprocal axes of the conventional cell.", "The values leave out spin–orbit coupling.", "The remaining notes are on the crystal's structure and ground state.", "The gap in r²SCAN+rVV10 is typically 20 to 30% too narrow, by our tests.", "With spin–orbit coupling a gap in r²SCAN+rVV10 is usually too narrow, so it needn't be nearer the real one than the gap without."], "structure": {"cell": {"a": 7.016}, "sites": [["Ba", "4a", 0, 0, 0], ["Te", "4b", 0.5, 0.5, 0.5]], "relaxed_in": "r²SCAN+rVV10", "starting_structure": "a measured one from the Crystallography Open Database"}, "values": {"conductivity_W_per_m_K": 4.1, "isotopically_pure_conductivity_W_per_m_K": 4.1, "conductivity_in_100_nm_grains_W_per_m_K": 3.2, "frequency_below_which_heat_is_carried_in_100_nm_grains_cm-1": {"50%": 56, "90%": 88}, "percent_of_heat_by_the_lowest_three_branches_in_100_nm_grains": 89, "lattice_thermal_diffusivity_mm2_per_s": 4.3, "isochoric_heat_capacity_MJ_per_m3_K": 0.96, "heat_carriers": {"median_free_path_nm": 17, "median_speed_km_per_s": 1.8, "median_lifetime_ps": 7.6, "percent_of_heat_capacity_that_carries_half_the_heat": 11}, "frequency_below_which_heat_is_carried_cm-1": {"50%": 53, "90%": 85}, "percent_of_heat_by_frequency_cm-1": {"0 to 10": 4, "10 to 20": 7, "20 to 30": 9, "30 to 40": 10, "40 to 50": 16, "50 to 60": 17, "60 to 70": 13, "70 to 80": 9, "80 to 90": 7, "90 to 100": 4, "over 100": 3}, "percent_of_heat_by_branch": {"1": 34, "2": 28, "3": 29, "4": 4, "5": 1, "6": 3}, "modes_that_carry_the_most_heat": [{"branch": 3, "at": "q = (1/21, 1/21, 1/21)", "equivalent_wavevectors": 8, "frequency_cm-1": 12, "speed_km_per_s": 3.1, "lifetime_ps": 140, "percent_of_heat": 2.5}, {"branch": 1, "at": "q = (2/21, 2/21, 0)", "equivalent_wavevectors": 12, "frequency_cm-1": 10, "speed_km_per_s": 1.5, "lifetime_ps": 280, "percent_of_heat": 1.4}, {"branch": 2, "at": "q = (2/21, 0, 0)", "equivalent_wavevectors": 6, "frequency_cm-1": 7, "speed_km_per_s": 1.5, "lifetime_ps": 420, "percent_of_heat": 1.2}, {"branch": 1, "at": "q = (2/21, 0, 0)", "equivalent_wavevectors": 6, "frequency_cm-1": 7, "speed_km_per_s": 1.5, "lifetime_ps": 420, "percent_of_heat": 1.2}, {"branch": 1, "at": "q = (4/21, 2/21, 0)", "equivalent_wavevectors": 24, "frequency_cm-1": 15, "speed_km_per_s": 1.4, "lifetime_ps": 140, "percent_of_heat": 1.0}, {"branch": 1, "at": "q = (5/21, 1/7, 1/21)", "equivalent_wavevectors": 48, "frequency_cm-1": 21, "speed_km_per_s": 1.9, "lifetime_ps": 30, "percent_of_heat": 0.7}, {"branch": 1, "at": "q = (1/3, 1/7, 1/21)", "equivalent_wavevectors": 48, "frequency_cm-1": 26, "speed_km_per_s": 1.6, "lifetime_ps": 28, "percent_of_heat": 0.5}, {"branch": 3, "at": "q = (2/21, 2/21, 0)", "equivalent_wavevectors": 12, "frequency_cm-1": 21, "speed_km_per_s": 3.2, "lifetime_ps": 22, "percent_of_heat": 0.5}], "heat_capacity_weighted_anharmonic_linewidth_percent_of_frequency": 2.4, "that_linewidth_without_four_phonon_scattering_percent": 1.1, "cubic_forces_at_classical_thermal_displacements_percent_of_harmonic": 28, "four_phonon_percent_of_heat_carrying_phonons_scattering": 29, "tunnelling_percent_of_conductivity": 2}, "ground_state": {"method": "r²SCAN+rVV10", "program": "dft", "energy_above_hull_meV_per_atom": 0, "magnetic_order": "none"}, "notes_on_the_results": {"notes": ["The conductivity would be 82% higher without four-phonon scattering, and 7% lower in the relaxation-time approximation. The rise without four-phonon scattering is more than those collisions' share suggests, partly since it rests on modes with little other scattering, which are sampled coarsely.", "Our own correction for the longest sound waves, which phono3py's mesh samples poorly, gives 3% of the conductivity.", "By the fitted force constants, the lowest optical mode at Γ is 98 cm⁻¹, with 52% of its kinetic energy on Te and 48% on Ba; and the lowest mode of the waves that double the cell, at X, is 42 cm⁻¹, moving the atoms mostly across the wavevector, with 51% of its kinetic energy on Te and 49% on Ba.", "A separate calculation of its harmonic spectrum, by frozen waves, found no imaginary mode at its own wavevectors."]}, "run_times": {"this_property": ["Drawing of randomly displaced supercells: 1 s on 4 vCPUs (AMD EPYC).", "r²SCAN+rVV10 single point, 34 runs: from 16 s (18 atoms, 2×2×2 k-mesh) to 78 s (22 atoms, 2×2×2 k-mesh) on 4 vCPUs (Intel Xeon), summing to 25 min.", "r²SCAN+rVV10 single point, 42 runs: from 7 s (32 atoms, 4 k-points) to 47 s (30 atoms, 18 k-points) on 16 vCPUs (Intel Xeon), summing to 11 min.", "r²SCAN DFPT permittivity and Born charges with their ground state (2 atoms, 6×6×6 k-mesh, further k-points of its own for the field's response): 15 s on 4 vCPUs (Intel Xeon).", "phono3py and FourPhonon, phonon Boltzmann transport with three-phonon scattering and randomly sampled four-phonon processes, after a fit of force constants to given forces (2 atoms, 9,261 three-phonon q-points): 2.1 min on 16 vCPUs (AMD EPYC).", "Together these used 5.1 vCPU-hours."]}}